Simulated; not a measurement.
{"formula": "Cu3VO4", "space_group": "I-42m", "property": "phonon spectrum", "method": {"name": "harmonic phonons by finite displacements in r²SCAN", "program": "Our DFT code for the forces and phonopy 4.13 for the interpolation, with our own scripts for the force constants and sums", "known_error": "In our tests of r²SCAN, 11 of 136 crystals with a measured structure had an imaginary mode, and in 7 crystals whose lowest mode was at 20i to 73i cm⁻¹, VASP's lay within 9 cm⁻¹ of it."}, "notes": ["The force constants are from frozen waves at 10 distinct wavevectors, on a superlattice that is at least 12 Å across.", "The LO–TO splitting is from Born charges and ε∞ found by perturbation theory in our DFT code with r²SCAN.", "The optical frequencies at Γ are without the shift of the longitudinal modes.", "The zone's boundary is listed only where a wave doubles the cell.", "The dispersion's lines are in the reciprocal axes of the conventional cell, and run from Γ up to the wave that doubles the primitive cell. A point with * is interpolated, which is least sure for the lowest branches, and can make a real mode imaginary. At ζ = 0 the longitudinal modes have their shift for that direction.", "A negative frequency is an imaginary one.", "Wavevectors q are in the reciprocal axes of the conventional cell.", "The remaining notes are on the crystal's structure and ground state.", "A real form can lie above another if it is made at high pressure or temperature. DFT can also misrank two forms, as r²SCAN puts rutile above anatase, and hcp Co above bcc.", "r²SCAN binds monovalent Cu in oxides too weakly against divalent Cu and the metal, by about 0.1 eV for each Cu atom in our test against measurement. So it makes Cu₂O unstable against CuO and Cu, though the real one is stable.", "r²SCAN puts Cu's and Ag's filled d levels too high, so such a compound's gap is typically 0.8 to 1.5 eV too narrow, and can close."], "caution": "Some of these results are doubtful; see the notes after them.", "structure": {"cell": {"a": 4.535, "c": 8.928}, "sites": [["Cu", "2a", 0, 0, 0], ["Cu", "4d", 0, 0.5, 0.25], ["V", "2b", 0, 0, 0.5], ["O", "8i", 0.2242, 0.2242, 0.3866]], "relaxed_in": "r²SCAN", "starting_structure": "a calculated one from the Materials Project"}, "values": {"has_imaginary_modes": true, "most_imaginary_frequency_cm-1": -65, "most_imaginary_at": "q = (1/2, 0, 0)", "highest_frequency_cm-1": 768, "optical_frequencies_at_gamma_cm-1": [-53, -50, -50, 49, 49, 62, 168, 168, 185, 313, 331, 331, 349, 349, 377, 401, 408, 690, 692, 692, 694], "highest_longitudinal_frequency_at_gamma_cm-1": 754, "frequencies_at_zone_boundary_cm-1": {"q = (1/2, 0, 1/2)": [-61, -40, -27, -25, 40, 68, 85, 97, 134, 173, 192, 210, 250, 310, 342, 360, 364, 381, 382, 391, 667, 701, 708, 750], "q = (1/2, 1/2, 0)": [-57, 12, 19, 39, 44, 49, 57, 93, 108, 198, 209, 209, 268, 279, 314, 331, 345, 394, 396, 419, 667, 712, 718, 722], "q = (0, 0, 1)": [-43, -34, -34, 24, 24, 35, 91, 91, 136, 196, 198, 198, 299, 299, 325, 352, 352, 354, 374, 425, 669, 693, 693, 768]}, "dispersion_cm-1": {"(ζ, 0, 0)": {"ζ = 0": [-53, -50, -50, 0, 0, 0, 49, 52, 62, 168, 173, 185, 313, 331, 331, 349, 358, 377, 401, 408, 690, 691, 694, 748], "ζ = 1/4*": [-57, -50, -35, -35, 43, 64, 66, 72, 97, 168, 181, 188, 273, 331, 332, 356, 360, 385, 393, 401, 680, 693, 700, 751], "ζ = 1/2": [-65, -45, -26, -21, 54, 74, 75, 102, 132, 169, 197, 204, 247, 320, 331, 364, 368, 378, 381, 391, 668, 693, 722, 744], "ζ = 3/4*": [-57, -33, -29, 5, 47, 50, 87, 99, 134, 188, 194, 204, 272, 314, 332, 352, 361, 367, 369, 412, 665, 693, 717, 753], "ζ = 1": [-43, -34, -34, 24, 24, 35, 91, 91, 136, 196, 198, 198, 299, 299, 325, 352, 352, 354, 374, 425, 669, 693, 693, 768]}, "(ζ, ζ, 0)": {"ζ = 0": [-53, -50, -50, 0, 0, 0, 49, 52, 62, 168, 173, 185, 313, 331, 331, 349, 358, 377, 401, 408, 690, 691, 694, 748], "ζ = 1/8*": [-52, -48, -44, -6, 8, 53, 59, 63, 83, 172, 172, 187, 292, 321, 339, 352, 362, 380, 397, 406, 685, 694, 695, 750], "ζ = 1/4": [-59, -40, -34, 14, 40, 61, 64, 86, 119, 180, 184, 193, 277, 298, 318, 362, 370, 380, 387, 410, 675, 696, 702, 749], "ζ = 1/3*": [-61, -31, -22, 24, 47, 59, 64, 96, 115, 195, 195, 197, 283, 283, 301, 358, 358, 386, 391, 415, 671, 701, 707, 742], "ζ = 3/8*": [-61, -23, -15, 29, 48, 57, 62, 97, 111, 198, 201, 201, 277, 290, 292, 351, 353, 387, 394, 417, 669, 704, 709, 737], "ζ = 1/2": [-57, 12, 19, 39, 44, 49, 57, 93, 108, 198, 209, 209, 268, 279, 314, 331, 345, 394, 396, 419, 667, 712, 718, 722]}, "(0, 0, ζ)": {"ζ = 0": [-50, -50, -50, 0, 0, 0, 49, 49, 62, 168, 168, 188, 323, 331, 331, 349, 349, 377, 401, 408, 690, 691, 691, 754], "ζ = 1/4*": [-47, -46, -46, -22, -22, 50, 59, 62, 62, 171, 171, 189, 323, 326, 326, 351, 351, 372, 398, 412, 687, 692, 692, 757], "ζ = 1/2": [-44, -33, -33, -30, -30, 51, 79, 79, 95, 180, 180, 190, 315, 315, 323, 352, 352, 364, 390, 418, 679, 692, 692, 762], "ζ = 3/4*": [-43, -34, -34, 8, 8, 40, 88, 88, 126, 192, 192, 194, 304, 304, 324, 353, 353, 357, 379, 423, 671, 693, 693, 766], "ζ = 1": [-43, -34, -34, 24, 24, 35, 91, 91, 136, 196, 198, 198, 299, 299, 325, 352, 352, 354, 374, 425, 669, 693, 693, 768]}}, "density_of_states": {"bin_width_cm-1": 40, "percent_of_modes": [5, 10, 7, 2, 9, 3, 3, 6, 8, 12, 4, 0, 0, 0, 0, 0, 4, 8, 4, 0], "percent_imaginary": 14.3}, "mean_frequency_cm-1": null, "zero_point_energy_meV_per_atom": null, "vibrational_entropy_J_per_K_mol_atoms": null, "isochoric_heat_capacity_J_per_K_mol_atoms": null}, "ground_state": {"method": "r²SCAN", "program": "our DFT code", "energy_above_hull_meV_per_atom": 53, "magnetic_order": "none"}, "notes_on_the_results": {"notes": ["There are imaginary modes at 10 of the 10 wavevectors that were calculated. The lowest calculated mode is 65i cm⁻¹ at q = (1/2, 0, 0). It has 89% of its kinetic energy on Cu. Cu moves furthest. So the crystal would distort at 0 K, unless zero-point motion prevents it. Heat can make such a structure stable, which harmonic phonons can't show.", "The sums over the modes don't count as values, since they need every mode to be real. With every imaginary mode, which is 14.3% of all, taken as a real one of the same size, the sums over the zone give a mean frequency of 279 cm⁻¹, a zero-point energy of 51.9 meV per atom, and at 298 K an entropy of 32.3 and a heat capacity of 20.5 J/(K·mol of atoms). The lowest gap in the spectrum runs from 136 to 167 cm⁻¹.", "The remaining notes are on the crystal's structure and ground state.", "Another structure of this formula, one built by analogy with a form of Ag₃VO₄, in space group C2/c, lies 24 meV per atom below the crystal."]}, "run_times": {"this_property": ["Our DFT code, r²SCAN single point (8 atoms, 1,024 k-points): 20 s on 4 vCPUs (AMD EPYC).", "Our DFT code, r²SCAN single point, 77 runs: from 21 s (8 atoms, 1,024 k-points) to 2.0 min (32 atoms, 256 k-points) on 16 vCPUs (AMD EPYC), summing to 97 min.", "Our DFT code, r²SCAN DFPT permittivity and Born charges with their ground state (8 atoms, 432 k-points, further k-points of its own for the field's response): 24 s on 16 vCPUs (AMD EPYC).", "phonopy, phonon spectrum and thermal properties from given force constants (8 atoms): 4 s on 4 vCPUs (AMD EPYC).", "phonopy, phonon density of states from given force constants (8 atoms): 3 s on 4 vCPUs (AMD EPYC).", "phonopy, phonon dispersion from given force constants (8 atoms): 2 s on 4 vCPUs (AMD EPYC).", "Together these used 26 vCPU-hours."]}}